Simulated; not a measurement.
{"reaction": "[GeCl(OH)₃] + 2 H⁺ + 2 e⁻ ⇌ [GeCl(OH)(H₂O)] + H₂O", "what": "Reduction of Ge(IV) with 1 × chloride, at a net charge of 0, to Ge(II), with a proton for each electron", "ligand": {"name": "chloride", "as_a_neutral_molecule": "HCl", "SMILES_without_its_movable_protons,_and_with_its_donors_numbered": "[Cl-:1]"}, "about": "An equilibrium in water at 25 °C and infinite dilution, of the sort that decides what wet etches, cleans and polishes dissolve and keep in solution. A complex here has one central atom, and is given in its lowest form found, with whatever number of bound waters that has. Ions and ligands are crossed to fill series, so many of these species would really precipitate, polymerise or react further, or form too slowly to be seen, and none of that is considered.", "series": ["Reduction of M(IV) with 1 × chloride, at a net charge of 0, to M(II), with a proton for each electron", "Reduction of Ge(IV) with 1 × L, at a net charge of 0, to Ge(II), with a proton for each electron", "Reduction of Ge(IV) with n × chloride, at a net charge of 0, to Ge(II), with a proton for each electron", "Reduction of Ge(IV) with 1 × chloride, at a net charge of q, to Ge(II), with a proton for each electron"], "method": {"solvent": "There are two models of the water, both inside a continuum. The fuller one gives each solute 12 explicit outer waters, beyond any that are bound to its centre. The other has no outer waters. The continuum has no hydrogen bonds, and hydrates small or highly charged ions too weakly, so without outer waters a reaction that neutralises charge is often too favourable by many powers of ten.", "structures": "The learned potential OrbMol-v2, with a cheap continuum and corrections from DFT, searched the number of bound waters, the donors, the protons' places, the shape and the conformation. The lowest forms were then relaxed in B3LYP-D4 by PySCF, in C-PCM water with SMD's radii, with def2-SVP on H to F, def2-TZVP on heavier atoms (less the main groups' f functions), and diffuse functions on N, chalcogens and halogens. They were ranked by their free energy in ωB97M-V, the main method, less 8 kJ/mol for each bound water, which is our estimate of its gain from outer waters. The lowest was given outer waters, as were any close second and any likely form with one or two more bound waters, which may last only among outer ones. The lowest of those was then taken, by that method and the potential's vibrations, or by DFT's own where those were in doubt. It's used in every method. The model with no outer waters uses the form from which that cluster was begun, which needn't be its own lowest. Except under its clusters, a species is described below as it is with no outer waters.", "outer_waters": "The learned potential searched about 250 arrangements of the outer waters on that form, and B3LYP-D4 relaxed the whole of the likeliest cluster in which the solute keeps its protons and ligands. Its vibrations are from one-sided differences of DFT's forces, less the potential's estimate of their anharmonic error. A solute X has the chemical potential of X(H₂O)₁₂, less that of (H₂O)₁₂ at a twelfth of the liquid's concentration. One minimum so stands for the liquid's many arrangements. Bound waters may come off as it relaxes, which leaves more than 12 outer ones, and those further ones are subtracted at water's own chemical potential. The solute's conformation isn't searched again among the waters, so it may keep an inner hydrogen bond that they would really open. A free ligand, or an ion with only water's ligands, usually has the mean of two or three independent searches. Any CCSD(T) value with outer waters is ωB97M-V's, plus what CCSD(T) changes in the reaction without them, in which each proton is for this counted as H₃O⁺ less H₂O. There is none if a species has another form among the waters.", "free_energies": "All methods share the terms for nuclear motion: a rigid rotor with B3LYP-D4's unscaled harmonic vibrations, from differences of its forces, with Grimme's free-rotor entropy for modes under about 100 cm⁻¹. Small imaginary wavenumbers, which waters' nearly free turns often give, count as real. The terms include the spin's multiplicity and the symmetry number, which for a complex and its clusters is that of its donors on the nearest ideal polyhedron, halved if it's chiral and its ligand isn't. A linear complex has the whole molecule's, if that is larger. Other forms, conformers and orbital degeneracy aren't counted. Solutes are at 1 mol/L, and water is the pure liquid.", "energies": "Final energies are single points by PySCF, in the def2-TZVPD basis with density fitting, in SMD's continuum of water at 25 °C, with SMD18's radii for Br and I and at least 2 Å for each metal. Elements past Kr have def2's scalar-relativistic core potentials, and there is no other relativity, no spin–orbit coupling and no counterpoise correction. The second continuum is C-PCM, with 1.2 times the van der Waals radii (1.32 Å for H, and at least 2.4 Å for metals) and no surface tensions. The values in a vacuum are on the same structures. There most ions with two or more negative charges don't bind their last electrons, which only the basis holds in. CCSD(T) is a composite estimate of its basis limit in a vacuum, with ωB97M-V's solvation energy added: Hartree–Fock in quadruple zeta, MP2's correlation extrapolated from triple and quadruple zeta (both by PySCF), and Psi4's DLPNO-CCSD(T) less its local MP2 in triple zeta, with its normal cut-offs, but for a tight one on pairs and looser ones on triples. The bases are jun-cc-pV(n+d)Z for H, B to F and Al to Cl, cc-pwCVnZ for the d block, and aug-cc-pwCVnZ less its highest diffuse shell for the heavier p block, with core potentials from Cu on. The d block's outer cores and the heavier p block's d shells are correlated, and other cores are frozen. On 14 small reactions of ours, the local approximation was 0.014 eV (0.6% of their mean size) from canonical CCSD(T) on average, and at most 0.04 eV (3%), and bound every complex a little too weakly. ωB97M-V was repeated in def2-QZVPPD, as a check of the basis. Psi4 repeated ωB97M-V as a second code, with PCMSolver's IEF-PCM on the same spheres, in the median of five tilings. It began from PySCF's orbitals in a small basis, and took from PySCF SMD's surface tensions and any core potentials' integrals.", "water": "With outer waters, a water molecule's chemical potential is the step from (H₂O)₁₂ to (H₂O)₁₃, by the means of about 16 searches of each. Without them, it's that of one molecule in the continuum, at 55.34 mol/L.", "electrons": "The electron is at the standard hydrogen electrode, with H₂ gas at 1 bar calculated in the same method.", "properties": "Charges, spins and Wiberg's bond orders are of ωB97M-V's orbitals in SMD, in intrinsic atomic orbitals that are built on the free atoms' Hartree–Fock orbitals. The frontier levels are that calculation's too, where the lowest empty one is often a diffuse state, and the dipole is about the centre of mass.", "tests": "Of 464 species that were searched again with twice the starts, 13 came out over 14 kJ/mol lower with outer waters, which is 2.5 powers of ten in a constant, and 13 as much higher. The largest fall was 25 kJ/mol. Of 925 searches of outer waters on ions that had several, 1 ended over 25 kJ/mol above their middle one, or the lower of two. Such a stray is left out, but wouldn't be noticed in a complex with a ligand, which nearly always has only one. In 189 reactions with no outer waters, ωB97M-V/def2-QZVPPD was 2.9 kJ/mol from the main method on average (4.2% of their free energies' mean size). In 189 reactions with no outer waters, ωB97M-V by Psi4 was 0.9 kJ/mol from the main method on average (1.3% of their free energies' mean size).", "runs": "The runs below include those on rival forms, whose warnings needn't apply to the forms that are used."}, "results": [{"model": "with 12 outer waters", "equation": "[GeCl(OH)₃] + 2 H⁺ + 2 e⁻ ⇌ [GeCl(OH)(H₂O)] + H₂O", "known_error": "Against 76 potentials that were measured, or follow from measured constants, ωB97M-V's values with 12 outer waters were 0.20 V off on average (34% of their mean size), with a mean error of +0.12. The other methods' average misses were: PBE0-D3(BJ) 0.19, r²SCAN-D4 0.31, CCSD(T) 0.08 (on 12). Between like-charged cases that differ only in the ion or the ligand, the 104 changes were off by 35% of their measured mean size, and 96% of the 83 of 0.2 V or more had the right sign. Within one oxidation state, the 46 changes were off by 14% of their measured mean size, and 100% of the 35 of 0.2 V or more had the right sign. The check of ωB97M-V, whose marks were 0.3 V, 50% and 85%, was passed. For the 4 with this case's charges, the mean error was +0.08. For the 6 with this ligand, the mean error was +0.02, with a standard deviation of 0.19. Too few have this ion to give an error for those.", "scatter": "Independent searches of one solute's outer waters scatter by about 6 kJ/mol, which here is a standard deviation of about 0.04 in the value.", "standard potential against the hydrogen electrode, in V": {"ωB97M-V": -0.17, "PBE0-D3(BJ)": -0.18, "r²SCAN-D4": -0.25}, "agreement": "The 3 methods agree in sign, and span 0.08, or 47% of ωB97M-V's value. They share the structures and the model of the water, whose errors aren't in that spread."}, {"model": "with no outer waters", "equation": "[GeCl(OH)₃] + 2 H⁺ + 2 e⁻ ⇌ [GeCl(OH)(H₂O)₂]", "known_error": "Against 76 potentials that were measured, or follow from measured constants, ωB97M-V's values with no outer waters were 0.47 V off on average (83% of their mean size), with a mean error of +0.43. The other methods' average misses were: PBE0-D3(BJ) 0.36, r²SCAN-D4 0.27, LC-ωPBE-D3(BJ) 0.44, CCSD(T) 0.29 (on 12). Between like-charged cases that differ only in the ion or the ligand, the 104 changes were off by 29% of their measured mean size, and 99% of the 83 of 0.2 V or more had the right sign. Within one oxidation state, the 46 changes were off by 18% of their measured mean size, and 100% of the 35 of 0.2 V or more had the right sign. The check of ωB97M-V, whose marks were 0.3 V, 50% and 85%, was missed. For the 4 with this case's charges, the mean error was +0.25. For the 6 with this ligand, the mean error was +0.51, with a standard deviation of 0.38. Too few have this ion to give an error for those.", "standard potential against the hydrogen electrode, in V": {"ωB97M-V": -0.24, "PBE0-D3(BJ)": -0.25, "r²SCAN-D4": -0.34, "LC-ωPBE-D3(BJ)": -0.4, "CCSD(T)": -0.23}, "agreement": "The 5 methods agree in sign, and span 0.17, or 71% of ωB97M-V's value. They share the structures and the model of the water, whose errors aren't in that spread.", "in_another_continuum": {"ωB97M-V in C-PCM": -0.21}, "repeats": {"ωB97M-V": -0.238, "ωB97M-V/def2-QZVPPD": -0.227, "ωB97M-V by Psi4": -0.237}}], "change_per_unit_of_pH_V": -0.059, "free_energy's_parts_kJ_per_mol, with H₂ as the reductant": {"ωB97M-V energy in a vacuum": 30.7, "ωB97M-V SMD solvation": -28.4, "B3LYP-D4 nuclear motion, with spin and symmetry": 43.5, "total with no outer waters": 45.9, "ωB97M-V change to the model with outer waters": -13.4, "total with 12 outer waters": 32.5}, "species": [{"species": "[GeCl(OH)₃]", "spin": "singlet", "coordination_number": 4, "shape": "tetrahedral", "bonds_to_the_centre": [{"donor": "Cl", "B3LYP-D4_lengths_Å": [2.153], "ωB97M-V_bond_orders": [0.87]}, {"donor": "OH", "B3LYP-D4_lengths_Å": [1.77, 1.771, 1.774], "ωB97M-V_bond_orders": [0.79, 0.78, 0.78]}], "ωB97M-V_charges_e": {"Ge": 1.64, "Cl": -0.33, "OH, on average": -0.44}, "most_positive_proton": {"on": "O", "ωB97M-V_charge_e": 0.426, "B3LYP-D4_bond_length_Å": 0.973}, "ωB97M-V_levels_eV": {"highest filled": -11.66, "lowest empty": 0.359}, "ωB97M-V_dipole_D": 5.13, "ωB97M-V_SMD_solvation_energy_kJ_per_mol": -66.9, "CCSD_T1_diagnostic": 0.0125, "B3LYP-D4_zero_point_energy_kJ_per_mol": 107.8, "symmetry_number": 3, "searched": {"relaxations by the learned potential": 264, "constitutions ranked by DFT": 6, "forms that DFT began to relax": 8}, "other_forms": [{"form": "[GeCl(OH)₃(H₂O)]", "spin": "singlet", "shape": "trigonal bipyramidal", "donors": {"Cl": 1, "OH": 3, "H₂O": 1}, "free_energy_above_it_with_no_outer_waters_kJ_per_mol": {"ωB97M-V": 14.0, "PBE0-D3(BJ)": 17.4, "r²SCAN-D4": 10.5, "LC-ωPBE-D3(BJ)": 20.3}}], "B3LYP-D4_harmonic_wavenumbers_cm⁻¹": "73 129 169 184 214 227 233 255 408 675 702 707 909 934 944 3751 3754 3760", "B3LYP-D4_atoms_Å": "Ge 0.000 0.000 0.000; Cl 0.939 -1.101 1.594; O 1.176 0.785 -1.066; O -0.908 1.277 0.821; O -0.996 -1.209 -0.834; H -1.323 -0.888 -1.692; H -1.300 1.915 0.199; H 1.636 0.150 -1.643", "forms_compared_with_outer_waters": {"about": "Each is from its own search, and as DFT left it. Their free energies are by ωB97M-V and the learned potential's vibrations, and are unsure by about 10 kJ/mol. ", "forms": [{"form": "[GeCl(OH)₃]", "spin": "singlet", "shape": "tetrahedral", "donors": {"Cl": 1, "OH": 3}, "free_energy_kJ_per_mol": 0}, {"form": "[GeCl(OH)₃(H₂O)]", "spin": "singlet", "shape": "trigonal bipyramidal", "donors": {"Cl": 1, "OH": 3, "H₂O": 1}, "free_energy_kJ_per_mol": 13}]}, "its_clusters_with_outer_waters": [{"hydrogen_bonds_given_to_the_outer_waters": 3, "hydrogen_bonds_taken_from_them": 3, "ωB97M-V_charge_on_them_e": 0.14, "B3LYP-D4_bonds_to_the_centre_Å": {"Cl": [2.161], "OH": [1.756, 1.775, 1.775]}, "ωB97M-V_chemical_potential_less_that_with_no_outer_waters_kJ_per_mol": 8.0}], "the_first_cluster's_B3LYP-D4_atoms_Å": "Ge 0.000 0.000 0.000; Cl 1.515 -0.367 1.497; O 0.748 0.711 -1.445; O -1.138 1.154 0.677; O -0.696 -1.593 -0.359; H -1.397 -1.522 -1.071; H -2.022 1.095 0.192; H 1.238 0.023 -1.984; O -4.940 2.493 -4.554; H -4.495 1.794 -5.100; H -5.789 2.104 -4.292; O 1.374 2.400 -4.780; H 1.973 2.459 -4.001; H 0.489 2.500 -4.372; O -3.616 0.638 -6.065; H -4.140 -0.158 -6.243; H -2.848 0.327 -5.520; O -2.552 -1.246 -2.246; H -2.169 -0.891 -3.094; H -3.134 -1.980 -2.493; O -3.410 0.902 -0.665; H -3.466 1.683 -1.265; H -3.199 0.142 -1.254; O -0.904 2.255 -3.143; H -1.749 2.611 -2.782; H -0.427 1.810 -2.412; O 1.159 -3.310 -1.476; H 0.445 -2.791 -1.036; H 0.699 -3.969 -2.018; O -3.416 3.051 -2.391; H -4.002 2.884 -3.178; H -3.632 3.941 -2.075; O 1.054 -0.343 -5.279; H 1.226 0.624 -5.182; H 1.454 -0.728 -4.468; O -1.551 -0.042 -4.433; H -1.370 0.830 -3.993; H -0.666 -0.288 -4.805; O 2.757 2.480 -2.322; H 2.741 3.370 -1.938; H 2.060 1.984 -1.843; O 2.076 -1.158 -2.824; H 1.809 -2.013 -2.391; H 3.036 -1.089 -2.711"}, {"species": "[GeCl(OH)(H₂O)₂]", "spin": "singlet", "coordination_number": 4, "shape": "seesaw", "opposite_each_other": ["H₂O and H₂O"], "bonds_to_the_centre": [{"donor": "Cl", "B3LYP-D4_lengths_Å": [2.332], "ωB97M-V_bond_orders": [0.78]}, {"donor": "OH", "B3LYP-D4_lengths_Å": [1.861], "ωB97M-V_bond_orders": [0.78]}, {"donor": "H₂O", "B3LYP-D4_lengths_Å": [2.485, 2.494], "ωB97M-V_bond_orders": [0.21, 0.21]}], "ωB97M-V_charges_e": {"Ge": 0.76, "Cl": -0.49, "OH": -0.51, "H₂O, on average": 0.12}, "most_positive_proton": {"on": "O", "ωB97M-V_charge_e": 0.423, "B3LYP-D4_bond_length_Å": 0.972}, "ωB97M-V_levels_eV": {"highest filled": -9.023, "lowest empty": 0.881}, "ωB97M-V_dipole_D": 7.85, "ωB97M-V_SMD_solvation_energy_kJ_per_mol": -95.3, "CCSD_T1_diagnostic": 0.0129, "B3LYP-D4_zero_point_energy_kJ_per_mol": 159.7, "symmetry_number": 1, "searched": {"relaxations by the learned potential": 132, "constitutions ranked by DFT": 3, "forms that DFT began to relax": 6}, "other_forms": [{"form": "[GeCl(OH)(H₂O)]", "spin": "singlet", "shape": "trigonal pyramidal", "donors": {"Cl": 1, "H₂O": 1, "OH": 1}, "free_energy_above_it_with_no_outer_waters_kJ_per_mol": {"ωB97M-V": -14.2, "PBE0-D3(BJ)": -15.0, "r²SCAN-D4": -14.2, "LC-ωPBE-D3(BJ)": -17.4}}, {"form": "[GeCl(OH)]", "spin": "singlet", "shape": "bent", "donors": {"Cl": 1, "OH": 1}, "free_energy_above_it_with_no_outer_waters_kJ_per_mol": {"ωB97M-V": 1.2, "PBE0-D3(BJ)": 1.0, "r²SCAN-D4": 5.7, "LC-ωPBE-D3(BJ)": -1.6}}], "B3LYP-D4_harmonic_wavenumbers_cm⁻¹": "37 59 75 86 108 129 156 172 203 256 280 389 390 452 461 547 849 1576 1580 3742 3744 3767 3822 3825", "B3LYP-D4_atoms_Å": "Ge 0.000 0.000 0.000; Cl -2.269 -0.317 0.433; O 0.341 -1.827 -0.097; O 0.299 -0.132 2.472; O -0.649 -0.044 -2.399; H -0.058 -0.964 2.827; H 1.285 -1.974 -0.274; H -1.158 -0.844 -2.610; H 0.150 -0.110 -2.948; H 1.248 -0.168 2.674", "its_clusters_with_outer_waters": [{"its_form_in_this_cluster": {"form": "[GeCl(OH)(H₂O)]", "spin": "singlet", "shape": "trigonal pyramidal", "donors": {"Cl": 1, "OH": 1, "H₂O": 1}}, "hydrogen_bonds_given_to_the_outer_waters": 3, "hydrogen_bonds_taken_from_them": 3, "ωB97M-V_charge_on_them_e": 0.06, "B3LYP-D4_bonds_to_the_centre_Å": {"Cl": [2.354], "OH": [1.878], "H₂O": [2.104]}, "ωB97M-V_chemical_potential_less_that_with_no_outer_waters_kJ_per_mol": -5.4}], "the_first_cluster's_B3LYP-D4_atoms_Å": "Ge 0.000 0.000 0.000; Cl -2.303 -0.396 0.285; O 0.444 -1.818 0.152; O 0.153 -0.299 3.609; O -0.165 -0.128 -2.093; H 0.004 -1.228 3.332; H 1.396 -1.967 -0.059; H -0.903 -0.699 -2.473; H 0.680 -0.529 -2.447; H 1.057 -0.096 3.280; O -2.937 -3.624 -0.206; H -2.875 -2.655 -0.122; H -2.071 -3.874 -0.610; O 2.036 -1.427 -2.910; H 2.711 -1.019 -3.474; H 2.506 -1.761 -2.105; O 0.224 -3.346 -3.703; H 0.969 -2.716 -3.551; H 0.486 -3.913 -4.443; O 3.884 -2.174 1.945; H 4.790 -2.337 2.249; H 3.355 -2.977 2.211; O -0.362 -4.079 -1.080; H -0.122 -3.211 -0.658; H -0.203 -3.930 -2.039; O 2.311 -4.312 2.445; H 1.434 -3.875 2.583; H 2.245 -4.689 1.540; O 3.060 -2.531 -0.657; H 3.506 -2.316 0.195; H 2.832 -3.486 -0.590; O -0.048 -2.916 2.591; H 0.077 -2.546 1.681; H -0.893 -3.424 2.557; O 2.052 -5.082 -0.253; H 2.301 -5.917 -0.678; H 1.139 -4.868 -0.575; O -2.445 -4.287 2.417; H -2.674 -4.111 1.469; H -2.335 -5.248 2.475; O -1.937 -1.736 -3.243; H -1.263 -2.379 -3.567; H -2.316 -1.334 -4.040; O 2.737 0.232 2.639; H 3.292 0.630 3.327; H 3.173 -0.629 2.429"}], "run_times": ["a search by a learned potential (OrbMol-v2, with a cheap continuum), with single points by B3LYP-D4 in C-PCM water in PySCF, 2 runs (3 to 14 atoms): 18 to 58 s each on 8 vCPUs (AMD EPYC).", "relaxation of the likeliest forms by B3LYP-D4 in C-PCM water, in PySCF, 3 runs (3 to 10 atoms): 17 to 320 s each on 4 vCPUs (AMD EPYC).", "a search by a learned potential (OrbMol-v2, with a cheap continuum), with single points and forces by B3LYP-D4 in C-PCM water in PySCF, 2 runs (10 to 14 atoms): 74 to 84 s each on 8 vCPUs (Intel Xeon).", "relaxation of the likeliest forms by B3LYP-D4 in C-PCM water, in PySCF (11 atoms): 244 s on 8 vCPUs (Intel Xeon).", "vibrations by B3LYP-D4 in C-PCM water, in PySCF, 7 runs (2 to 11 atoms): 5 to 241 s each on 4 vCPUs (AMD EPYC, Intel Xeon).", "def2-TZVPD single points in PySCF, in four functionals in SMD water, and in ωB97M-V also in C-PCM and a vacuum, 11 runs (2 to 11 atoms): 5 to 164 s each on 4 vCPUs (AMD EPYC, Intel Xeon).", "a search for forms with more bound waters by a learned potential (OrbMol-v2, with a cheap continuum), with single points by B3LYP-D4 in C-PCM water in PySCF (14 atoms): 31 s on 8 vCPUs (Intel Xeon).", "a search of outer waters by a learned potential (OrbMol-v2, with a cheap continuum), 4 runs (43 to 47 atoms): 612 to 741 s each on 32 vCPUs (AMD EPYC, Intel Xeon).", "relaxation with outer waters by B3LYP-D4 in C-PCM water, in PySCF, 4 runs (43 to 47 atoms): 567 to 921 s each on 16 vCPUs (AMD EPYC, Intel Xeon).", "def2-TZVPD single points in PySCF, in three functionals in SMD water, 4 runs (43 to 47 atoms): 533 to 823 s each on 16 vCPUs (AMD EPYC).", "vibrations with outer waters by B3LYP-D4 in C-PCM water, in PySCF, 3 runs (44 to 46 atoms): 1,102 to 2,032 s each on 32 vCPUs (AMD EPYC).", "relaxation by B3LYP-D4 in C-PCM water, in PySCF (2 atoms): 17 s on 4 vCPUs (AMD EPYC).", "ωB97M-V/def2-QZVPPD single point in SMD water, in PySCF, 4 runs (2 to 10 atoms): 5 to 90 s each on 4 vCPUs (AMD EPYC)."]}